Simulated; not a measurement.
{"film": "amorphous In–Zn oxide (In:Zn = 1:3)", "defect": "an oxygen vacancy", "series": "Oxygen vacancies in amorphous In–Zn oxide (In:Zn = 1:3), from site to site", "method": "Plane-wave PAW DFT in our DFT code, at the one k-point (¼, ¼, ¼) and at the film's own fixed lattice. r²SCAN found the structures, with the middle of a smooth cutoff at 330 eV in the searches and then at 540 eV. HSE06, DD-PBE0 and HISS are single points at those structures, at 510 eV. DD-PBE0 has 1/ε∞ = 0.252 of exact exchange, by the film's calculated ε∞, and HISS is a double range-separated hybrid. An even number of electrons was relaxed without spin, and then tested for a lower magnetic state in r²SCAN, but in the hybrids only at saddles with a narrow gap. \"HSE06, relaxed\" is no single point, but has each structure converged again in HSE06. At each charge DFT relaxed starting structures about the site, and for a full shell that stayed there a learned potential proposed more. The lowest form at the site was taken, which needn't be the lowest in the cell. Where hops were searched, it then settled, step by step, into any lower minimum that it reaches with its electrons kept, either over less than 0.2 eV or, if that minimum is no hop away, by a way no higher than its lowest hop. Values are for the settled form unless they say otherwise. A vacancy lies at that O site of the perfect film which is left over when all O are matched to those by the least movement, so it can move while trapped electrons stay on some of the same metals. An ionised one often settles at another site, and its main level then includes that move. Annealing, which wasn't done, would let an ionised one find lower sites and the glass close up further about it, and so raise its levels. A formation energy has the Fermi level at the conduction edge, counts O from ½O₂ and H from ½H₂ at rest, and has Kumagai and Oba's correction for a charge's images. A level (q/q′) is the Fermi level at which those charges tie. Levels are counted from the same method's conduction edge in the perfect cell, with its atoms at rest, so a negative one is in the gap and a positive one in the band. That edge is at Γ, from a 2×2×2 mesh. Electrons that spread over more than a quarter of the atoms are the band's, and give no value. Atoms' shares and charges, lengths and harmonic wavenumbers are r²SCAN's. A free energy adds the ideal gas and three modes for each atom that comes or goes, and no other change in the film's vibrations or edges. To see whether the glass itself had relaxed, each full shell's form was undone, with any missing O put back in the best of up to 25 holes. A form one hop away wasn't, and may include such a gain. It's the end of one of the lowest few hops, and others may end lower. In, Ga and Zn count as bonded to O within 2.65, 2.35 and 2.5 Å, and to H within 2.45, 2.2 and 2.25. A bond to O is broken or made if it passes that by 0.15 Å on both sides. Coordinates are in Å from the O, the vacant site, the H or the middle of two H.", "film's_making": "The film is modelled by 7 cubic, periodic and stoichiometric cells of 153 atoms, with no surface and no hydrogen of their own. A learned potential cooled each from a melt, at 30 K/ps from 1,900 to 700 K, at no pressure. Most compositions were cooled more slowly, but those like this one then tend to crystallise. 3 more of this film's cells were dropped for beginning to crystallise. r²SCAN relaxed the cells to zero pressure, though a cube keeps a shear stress of about 1 GPa, and aged them: it put a vacancy (neutral, and +2) or a proton at each O, or a hydride beside each metal atom, relaxed, undid that and relaxed again, and kept any form that was over 0.04 eV lower with no O–O or metal–metal bond. A wider search can still find lower ones. A sputtered or ALD film isn't made so, and its structure may differ.", "known_errors": "At 34 sites r²SCAN's search was repeated with twice the effort and another seed. Of their 60 forms, 49 kept their energy within 0.05 eV. Seven came out lower, by up to 0.4 eV (about 30% of r²SCAN's gap), and four higher, by up to 0.75. Forms in five compositions were relaxed again in cells eight times as large, in r²SCAN at the lower cutoff and with no new search. Some bare vacancies then gave their electrons to the band, and fell by 0.4 to 1.5 eV (30% of r²SCAN's gap or more), so the small cell can hold forms that a film wouldn't. They were all three neutral ones whose filled level lay within 0.3 eV of the conduction edge, three of 13 from there to 0.7, and seven of nine at +1 within 0.6, but none of 13 deeper forms. With electrons kept at the defect, 39 levels moved by 0.05 eV (root mean square; 4% of that gap), and 81 formation energies by 0.06, but 20 others, in which more than five atoms move over 0.5 Å, by 0.18 (15%). At the same structures, 16 r²SCAN levels differed in VASP by 0.04 eV, and 40 formation energies by 0.07 (root mean squares; 3 and 5% of the gap). From each method's conduction edge, 29 levels lay on average 0.57 eV higher in r²SCAN than in the RPA with G₀W₀'s edge, and 0.40 higher in HSE06 (19 and 14% of G₀W₀'s gap). DD-PBE0's and HISS's differed from the RPA's by 2 and 5% of it (root mean squares), though their gaps are 17% wider. Where the ionised vacancy barely stays at its site, how far it settles depends on the search. ", "lab_check": "We found no measured thermodynamic level or formation energy of this defect in an amorphous film, so those and their trends with composition are unchecked. In crystalline ZnO, each method makes the vacancy deep, with no stable +1 charge, as is observed. Its filled level's depth there was 32% (1.0 eV) less than its absorption peak's energy in HSE06, which misses our bar of 0.8 eV, and 9 to 11% less in DD-PBE0 and HISS. With no bar set, 53 neutral vacancies' filled levels in amorphous InGaZnO₄ were compared with the mean optical depths of states in two sorts of transistor, which were put down to vacancies only by comparison with DFT. On average HSE06's were 17 and 31% too shallow, DD-PBE0's 36 and 13% too deep, and HISS's within 15%. HSE06's gap of amorphous InGaZnO₄ is 21% under measured ones, and DD-PBE0's and HISS's are 8 to 9% over.", "cell": {"atoms": "In18 Zn54 O81", "side_Å": 12.27, "film's_density_g/cm³": 6.03}, "site": "cell 2, site 113 (In2Zn2), an O that was chosen at random, apart from its cell's others", "that_O_in_the_perfect_film": {"its_metals_(and_how_many_O_each_has)": "Zn at 1.94 Å (4 O), In at 2.11 Å (5 O), Zn at 2.15 Å (5 O), In at 2.18 Å (6 O)", "Bader_charge_e": -1.28, "electron's_potential_energy_over_the_mean_at_O_eV": 0.14, "atoms_within_3.5_Å_xyz": "O 0.00 0.00 0.00; Zn 0.73 -1.58 -0.85; In -0.87 -0.10 1.92; Zn -1.44 -0.15 -1.60; In 1.21 1.80 0.20; O -0.36 2.06 1.72; O 0.24 -0.71 -2.64; O -2.64 0.86 -0.33; O 2.68 0.53 1.29; Zn -1.64 2.55 0.16; O -2.18 -1.69 1.37; O 2.65 -1.14 -1.10; O -0.16 3.00 -1.05; O 0.00 -3.29 -0.35; Zn 2.85 -1.44 1.06; O 0.66 -0.10 3.35; O 2.59 1.71 -1.46; O -2.18 -1.94 -1.84"}, "cell's_gap_eV": {"r²SCAN": 0.87, "HSE06": 1.97, "DD-PBE0": 2.68, "HISS": 2.86, "HSE06, relaxed": 2.02}, "calculated_static_permittivity_in_the_correction": 13.3, "charges": [{"charge": "+2", "starting_structures": "28, of which 4 went to another place or bonding", "has_settled_at_another_O_site": {"its_metals_(and_how_many_O_each_has)": "Zn at 2.00 Å (4 O), Zn at 2.05 Å (4 O), Zn at 2.05 Å (5 O), Zn at 2.11 Å (4 O), In at 2.22 Å (6 O)", "Bader_charge_e": -1.3, "electron's_potential_energy_over_the_mean_at_O_eV": 0.07}, "from_the_chosen_site_Å": 2.74, "film's_change": {"furthest_move": "O by 2.52 Å", "move_over_0.5_Å": "4 O and 6 Zn", "bonds_broken": "3 In–O and 8 Zn–O", "bonds_made": "3 In–O and 6 Zn–O"}, "atoms_within_3.5_Å_xyz": "Zn -0.41 -1.43 -1.27; Zn -1.78 0.67 0.92; O 1.60 -0.93 -1.18; O -1.85 -1.16 0.26; Zn 0.37 -0.97 2.06; In 2.11 1.07 -0.22; O -0.35 0.75 2.38; O 2.12 -0.44 1.39; O 0.68 2.32 -1.10; O -2.06 1.66 -0.83; Zn -0.55 1.58 -2.43; O -0.73 -0.32 -2.88; Zn 2.72 -1.88 0.20", "formation_energy_eV": {"r²SCAN": 1.85, "HSE06": 2.08, "DD-PBE0": 2.71, "HISS": 3.09, "HSE06, relaxed": 2.13}, "of_which_the_images'_correction_in_r²SCAN_eV": 0.28, "formation_energy_at_the_chosen_site,_before_it_settles_eV": {"r²SCAN": 2.78, "HSE06": 2.98, "DD-PBE0": 3.62, "HISS": 4.02, "HSE06, relaxed": 3.02}}, {"charge": "+1", "starting_structures": "5, of which 5 gave electrons to the conduction band", "no_form": "r²SCAN found none here, and the hybrids weren't tried."}, {"charge": "0", "starting_structures": "39, of which 3 gave electrons to the conduction band", "trapped_electrons": {"of_the_highest_filled_level": "In with 4 O has 18% (and gains 0.58 e), Zn with 3 O has 17% (and gains 0.39 e)", "closest_of_those_metals": "In–Zn at 2.77 Å, against 3.52 in the perfect film"}, "film's_change": {"furthest_move": "Zn by 0.94 Å", "move_over_0.5_Å": "1 Zn", "bonds_broken": "1 Zn–O", "bonds_made": "1 Zn–O"}, "atoms_within_3.5_Å_xyz": "Zn 0.53 -1.30 -0.52; In -0.70 -0.27 1.73; In 1.31 1.99 0.26; O 0.23 -0.56 -2.35; O -0.33 1.98 1.62; Zn -1.61 -0.10 -2.03; O -2.53 0.83 -0.52; O 2.54 -1.13 -0.95; Zn -1.62 2.51 0.09; O 2.65 0.60 1.31; O -2.26 -1.81 1.34; O -0.11 3.01 -1.07; O -0.02 -3.23 -0.32; Zn 2.81 -1.44 1.10; O 0.67 -0.06 3.38; O 2.60 1.77 -1.44; O -2.30 -1.88 -1.82", "trapped_electrons'_Kohn–Sham_level_eV": {"r²SCAN": -0.16, "HSE06": -0.66, "DD-PBE0": -1.32, "HISS": -1.1, "HSE06, relaxed": -0.74}, "formation_energy_eV": {"r²SCAN": 3.44, "HSE06": 3.24, "DD-PBE0": 3.26, "HISS": 3.77, "HSE06, relaxed": 3.21}}], "level_(+2/0)_from_the_conduction_edge_eV": {"r²SCAN": 0.8, "HSE06": 0.58, "DD-PBE0": 0.28, "HISS": 0.34, "HSE06, relaxed": 0.54}, "stable_charge_at_the_conduction_edge,_before_any_hop": {"r²SCAN": "+2", "HSE06": "+2", "DD-PBE0": "+2", "HISS": "+2", "HSE06, relaxed": "+2"}, "those_methods_agree_on_it": true, "levels_with_every_charge_at_the_chosen_site_eV": {"(+2/0)": {"r²SCAN": 0.33, "HSE06": 0.13, "DD-PBE0": -0.18, "HISS": -0.13, "HSE06, relaxed": 0.09}}, "notes": ["At charge +2, the film doesn't go back once the defect is undone, but in r²SCAN stays 0.16 eV over where it began.", "At charge 0, in r²SCAN, the highest filled level lies over the conduction edge or within 0.3 eV of it, so in a larger cell the band may take its electrons.", "At charge 0, r²SCAN's search found a way under 0.2 eV high on which it gives electrons to the conduction band.", "At charge 0, the film doesn't go back once the defect is undone, but in r²SCAN stays 0.15 eV over where it began."], "note_on_the_runs": "A run of rough relaxations has up to four, with the time of all and the steps of the longest.", "run_times": ["rough r²SCAN relaxations of a search, in our DFT code, 50 runs (152 to 153 atoms): 42 to 817 s each on 8 vCPUs (AMD EPYC, Intel Xeon).", "relaxations with a learned potential, and not DFT, 2 runs (152 atoms): 4 to 6 s each on one shared H100.", "r²SCAN relaxation and single point, in our DFT code, 5 runs (152 to 153 atoms): 150 to 222 s each on 8 vCPUs (AMD EPYC).", "single points in HSE06, DD-PBE0, HISS, with the search for lower states, in our DFT code (152 atoms): 39 s on one H100.", "HSE06 relaxation and single point, in our DFT code (152 atoms): 20 s on one H100.", "rough r²SCAN relaxations of a search, in our DFT code, 9 runs (152 to 153 atoms): 119 to 650 s each on 4 vCPUs (AMD EPYC, Intel Xeon).", "single points in HSE06, DD-PBE0, HISS, with the search for lower states, in our DFT code, 3 runs (152 to 153 atoms): 32 to 50 s each on one H200.", "HSE06 relaxation and single point, in our DFT code, 3 runs (152 to 153 atoms): 17 to 19 s each on one H200.", "the molecule O₂ in each method, in our DFT code (2 atoms): 72 s on one H200.", "r²SCAN force constants by finite differences, in our DFT code (153 atoms): 169 s on 8 vCPUs (Intel Xeon).", "r²SCAN relaxation and single point, in our DFT code (153 atoms): 11 s on one H200.", "single points in r²SCAN, HSE06, DD-PBE0, HISS, with the search for lower states, in our DFT code (153 atoms): 89 s on one H200.", "single points in HSE06, with the search for lower states, in our DFT code (153 atoms): 28 s on one H200."]}